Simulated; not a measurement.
{"formula": "C13H13BrF3NO5", "space_group": "P-1", "property": "spin–orbit splittings at the band edges", "method": {"name": "r²SCAN with spin–orbit coupling", "program": "dft", "known_error": "In our tests on 11 semiconductors with no atom heavier than tellurium, r²SCAN's split-off energies were typically 5% under the measured ones (in Carrier and Wei, arXiv:cond-mat/0403409), while its gaps are usually too narrow, and its spin splittings have had only one test against measurement (Sakano et al., arXiv:1205.3005)."}, "notes": ["The bands, and so the gap, were made self-consistent with spin–orbit coupling, with no atom moved.", "The crystal has an inversion, which with time reversal keeps every level twofold, so no band's spins are split.", "Coordinates of k are in the reciprocal axes of the conventional cell.", "The remaining notes are on the crystal's structure and ground state.", "In a crystal of molecules, the gap in r²SCAN+rVV10 was typically 35 to 45% narrower than by G₀W₀ in our tests."], "values": {"r²SCAN_gap_without_the_coupling_eV": 3.85, "r²SCAN_gap_with_the_coupling_eV": 3.84, "valence_top_at": "zone-boundary point k = (0, 0.5, 0)", "conduction_bottom_at": "zone-boundary point k = (0.5, −0.5, 0)", "valence_spin_splitting_meV": 0, "valence_spin_splitting_coefficient_α_eV_Å": 0, "conduction_spin_splitting_meV": 0, "conduction_spin_splitting_coefficient_α_eV_Å": 0}, "structure": {"cell": {"a": 7.114, "b": 8.127, "c": 13.058, "alpha": 96.53, "beta": 100.64, "gamma": 95.08}, "sites": [["C", "2i", 0.0707, 0.1913, 0.3296], ["C", "2i", 0.0729, 0.2413, 0.1512], ["C", "2i", 0.1101, 0.8453, 0.8791], ["C", "2i", 0.1133, 0.8943, 0.7029], ["C", "2i", 0.1605, 0.2075, 0.4424], ["C", "2i", 0.1634, 0.2587, 0.256], ["C", "2i", 0.2049, 0.9141, 0.8075], ["C", "2i", 0.245, 0.7634, 0.295], ["C", "2i", 0.2712, 0.3892, 0.9096], ["C", "2i", 0.2921, 0.4648, 0.8117], ["C", "2i", 0.3398, 0.7359, 0.4076], ["C", "2i", 0.3688, 0.3811, 0.6473], ["C", "2i", 0.4376, 0.2424, 0.5797], ["H", "2i", 0.1432, 0.2942, 0.0938], ["H", "2i", 0.1589, 0.5069, 0.773], ["H", "2i", 0.158, 0.2847, 0.8922], ["H", "2i", 0.1824, 0.9496, 0.6459], ["H", "2i", 0.159, 0.8359, 0.4843], ["H", "2i", 0.2331, 0.484, 0.9662], ["H", "2i", 0.3038, 0.3298, 0.2806], ["H", "2i", 0.3011, 0.5567, 0.4913], ["H", "2i", 0.3465, 0.983, 0.8331], ["H", "2i", 0.3951, 0.1232, 0.6045], ["H", "2i", 0.4052, 0.5699, 0.8271], ["H", "2i", 0.4058, 0.3457, 0.9454], ["H", "2i", 0.439, 0.2312, 0.4175], ["O", "2i", 0.066, 0.1911, 0.5121], ["O", "2i", 0.2638, 0.5776, 0.4178], ["O", "2i", 0.2972, 0.859, 0.4795], ["O", "2i", 0.3455, 0.3364, 0.7386], ["O", "2i", 0.3453, 0.5187, 0.622], ["N", "2i", 0.353, 0.2425, 0.4707], ["Br", "2i", 0.2317, 0.8702, 0.0228], ["F", "2i", 0.059, 0.7809, 0.2896], ["F", "2i", 0.2561, 0.6353, 0.2222], ["F", "2i", 0.3288, 0.9024, 0.267]], "relaxed_in": "r²SCAN+rVV10", "starting_structure": "a measured one from the Crystallography Open Database"}, "ground_state": {"method": "r²SCAN+rVV10", "program": "dft", "energy_above_hull_meV_per_atom": 253, "magnetic_order": "none"}, "notes_on_the_results": {"notes": ["Without the coupling, neither edge is a threefold level that lies clear of the other bands, so no split-off energy is given.", "The remaining notes are on the crystal's structure and ground state.", "Its volume ends 5% smaller than in the measured structure from which it began. The calculation leaves out thermal and zero-point expansion."]}, "run_times": {"this_property": ["r²SCAN single point, 2 runs (72 atoms): 19 s (18 k-points) and 67 s (72 k-points) on 16 vCPUs (Intel Xeon).", "r²SCAN single point with band energies, 3 runs (72 atoms, 18 k-points): from 24 s (bands at 31 k-points) to 47 s (bands at 65 k-points) on 16 vCPUs (Intel Xeon), summing to 99 s.", "r²SCAN+SOC single point with band energies (72 atoms, 18 k-points, with a search for the band edges over many further k-points): 50 s on 16 vCPUs (Intel Xeon).", "Together these used 63 vCPU-minutes."]}}